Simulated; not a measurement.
{"formula": "FePt9Zn2", "space_group": "P4/mmm", "property": "altermagnetism and spin splitting", "method": {"name": "r²SCAN", "program": "dft", "known_error": "Its classing of a given order agreed with a second analysis for all 137 antiferromagnets in our tests, so it is as sure as the calculated order and structure."}, "notes": ["The values leave out spin–orbit coupling.", "The remaining notes are on the crystal's structure and ground state.", "r²SCAN can give a metal moments that are too large, or that the real one lacks, and can choose the wrong order."], "caution": "The crystal's structure or ground state is in some doubt; see the notes after the results.", "structure": {"cell": {"a": 3.895, "c": 11.642}, "sites": [["Fe", "1a", 0, 0, 0], ["Pt", "1c", 0.5, 0.5, 0], ["Pt", "2e", 0, 0.5, 0.5], ["Pt", "2h", 0.5, 0.5, 0.3325], ["Pt", "4i", 0, 0.5, 0.1642], ["Zn", "2g", 0, 0, 0.3343]], "relaxed_in": "r²SCAN", "starting_structure": "a calculated one from the Alexandria database"}, "values": {"is_altermagnet": false, "largest_spin_moment_within_a_sphere_μB": 3.54}, "ground_state": {"method": "r²SCAN", "program": "dft", "energy_above_hull_meV_per_atom": 0, "magnetic_order": "antiferromagnetic", "kind_of_order_is_decided_in_this_method": false}, "notes_on_the_results": {"notes": ["In the calculated order, spins are parallel out to 11.02 Å, and opposed in all of the Fe–Fe pairs at 11.64 Å and in none at 11.69 Å. The real crystal's pattern can be another.", "It isn't an altermagnet, since a translation takes one spin's atoms to the other's, which makes the two spins' bands the same at every k-point. None of the orders that were searched is one.", "The remaining notes are on the crystal's structure and ground state.", "The magnetic order is undecided, since the lowest states are too close to rank with confidence."]}}